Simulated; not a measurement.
{"formula": "Ti3AsN", "space_group": "Cmcm", "property": "Bader charges", "method": {"name": "r²SCAN, with Bader's analysis of the density", "program": "our DFT code", "known_error": "In our tests on over 100 crystals, our DFT code's and VASP's mean charges of an element differed by 0.01 e in the median, and by about 0.3 e at most, in perchlorates, where our DFT code's match a calculation with all the electrons."}, "notes": ["A Bader charge is not an oxidation state: in a salt it's usually smaller, and in an alloy it also counts how the atoms share the space.", "Our own script averages the atoms' charges, and gives any maximum of the density on a bond between two like atoms of a non-metal or metalloid to those atoms.", "Electrons between the atoms, as in an electride, count as an atom's unless the density has a maximum there."], "structure": {"cell": {"a": 3.248, "b": 10.305, "c": 7.915}, "sites": [["Ti", "4c", 0, 0.0533, 0.25], ["Ti", "8f", 0, 0.3706, 0.0517], ["As", "4c", 0, 0.745, 0.25], ["N", "4a", 0, 0, 0]], "relaxed_in": "r²SCAN", "starting_structure": "a calculated one, made by putting other elements into a structure from the Materials Project or the Crystallography Open Database and relaxing it with the learned potential PET-OMat"}, "values": {"mean_charges_e": {"Ti": 1.25, "As": -1.84, "N": -1.92}, "mean_basin_volumes_Å3": {"Ti": 10.7, "As": 22.4, "N": 11.8}}, "ground_state": {"method": "r²SCAN", "program": "our DFT code", "energy_above_hull_meV_per_atom": 0, "magnetic_order": "none"}, "run_times": {"this_property": ["Our DFT code, r²SCAN single point with Bader charges (10 atoms, 750 k-points): 40 s on 4 vCPUs (AMD EPYC)."]}}